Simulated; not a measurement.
{"formula": "Ti4ZnAl4", "space_group": "I4/mmm", "property": "magnetic ground state among collinear orders", "method": {"name": "r²SCAN", "program": "dft", "known_error": "On metals with no moment on V to Ni or in an f shell in our tests, it told rightly whether a magnet has a net moment or is an antiferromagnet in 4 of 7, gave moments to 7 of 18 that have no magnetic order, and made weak magnets' moments several times too large. Its competing phases and elements may have used any of our builds. Put on one zero, their energies agreed within 0.13 meV per atom in nine of ten, but about one magnetic run in fifty ended in another state."}, "notes": ["The moments are spins alone, and a site's is that within a sphere whose radius is about 0.4 of its atom's shortest bond."], "caution": "Some of these results are doubtful; see the notes after them.", "values": {"magnetic_order": "antiferromagnetic", "kind_of_order_is_decided_in_this_method": false, "net_moment_μB_per_formula_unit": 0.0, "site_moments_μB": {"Ti": [0.19, -0.19]}, "list_of_orders": [{"order": "the ground state's order (spins opposed in none of the Ti–Ti pairs at 3.04 Å and all at 3.99 Å)", "energy_meV_per_magnetic_atom": -0.5}, {"order": "parallel spins", "energy_meV_per_magnetic_atom": 0}, {"order": "spins opposed in all of the Ti–Ti pairs at 3.04 Å (0.3 μB on only half of the Ti)", "energy_meV_per_magnetic_atom": 1.3}, {"order": "no moments", "energy_meV_per_magnetic_atom": 2.2}]}, "structure": {"cell": {"a": 8.671, "c": 3.8}, "sites": [["Ti", "8i", 0.325, 0, 0], ["Zn", "2a", 0, 0, 0], ["Al", "8h", 0.3323, 0.3323, 0]], "relaxed_in": "r²SCAN", "starting_structure": "a calculated one from the Alexandria database"}, "ground_state": {"method": "r²SCAN", "program": "dft", "energy_above_hull_meV_per_atom": 64}, "notes_on_the_results": {"notes": ["By their coarse meshes of k-points, the list's energies can be several meV off.", "The magnetic order is undecided, since the lowest states are too close to rank with confidence. One of them has a net moment of 0.9 μB per formula unit, and the values are for another. Spins are parallel out to 3.80 Å, and opposed in all of the Ti–Ti pairs at 3.99 Å and in none at 4.86 Å. The spins form (100) layers 1.3 to 1.5 Å apart, three up and three down. DFT often gives a metal weak moments that the real one lacks, so this one's may not be real.", "This is the lowest state found from 13 collinear starts. The list's distances and energies, per Ti, are from rougher runs with fewer k-points, on the structure relaxed from parallel spins. With the full k-points, and relaxed only where that promised a gain, this state lies 1.1 meV per Ti below parallel spins. Relaxing this order promised next to no gain, so its structure is the one to which the parallel start relaxed."]}}